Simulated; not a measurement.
{"formula": "AgPdIrF6", "space_group": "P4_2nm", "property": "band gap", "method": {"name": "HSE06, without phonons or spin–orbit coupling", "program": "dft", "known_error": "In our one test on a magnet of a 4d or 5d metal HSE06's gap was about 2 eV wider than the measured one, and in 44 magnetic insulators of 3d metals it missed by 0.7 eV on average."}, "notes": ["Whether the gap is direct is judged in the zone of the magnetic cell, which is twice as large as the crystal's primitive cell and folds its bands.", "HSE06 with spin–orbit coupling isn't set up here for magnets.", "Spin–orbit coupling, which is left out, may change this gap.", "The remaining notes are on the crystal's structure and ground state.", "The ground state's band edges weren't searched for again with spin–orbit coupling, so its gap with that may be too wide. The ground state's two gaps alone don't show whether spin–orbit coupling has inverted the bands.", "r²SCAN can choose the wrong magnetic order, or give one to a crystal that really has none."], "values": {"band_gap_eV": 1.57, "gap_type": "indirect", "least_direct_gap_eV": 1.61, "band_gap_with_spin_orbit_eV": null}, "structure": {"cell": {"a": 5.001, "c": 10.388}, "sites": [["Ag", "2a", 0, 0, 0], ["Pd", "2a", 0, 0, 0.3293], ["Ir", "2a", 0, 0, 0.6661], ["F", "4c", 0.1745, 0.1745, 0.5137], ["F", "4c", 0.1878, 0.1878, 0.8119], ["F", "4c", 0.2166, 0.2166, 0.171]], "relaxed_in": "r²SCAN", "starting_structure": "a calculated one from the Alexandria database"}, "ground_state": {"method": "r²SCAN", "program": "dft", "energy_above_hull_meV_per_atom": 58, "band_gap_eV": 0.43, "band_gap_with_spin_orbit_eV": 0.26, "magnetic_order": "antiferromagnetic"}, "run_times": {"this_property": ["HSE06 single point with band energies (36 atoms, 12 k-points, bands at 8 k-points, spin-polarised): 1.9 min on 32 vCPUs (AMD EPYC)."]}}